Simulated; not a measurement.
{"material": "amorphous La₂Hf₂O₇", "defect": "Ti in place of Hf", "method": "These results are calculated by density functional theory, in the hybrid HSE06 unless a key names another functional. The film is modelled by 6 periodic cells, with no surface, which were chosen from 8 for a low energy and a wide gap. First the learned potential PET-MAD-S 1.6 quenched them from the melt at about 80 K/ps, with springs to keep hot anions from pairing. r²SCAN then aged each by keeping whichever of over 100 local disturbances lowered it, and r²SCAN+rVV10 relaxed it to zero stress. Plain r²SCAN then relaxed its atoms once more. Each site is a random Hf atom of a cell. The film only relaxes about the defect, and isn't melted or annealed with it, so an impurity that was there during growth may be bonded otherwise. Our plane-wave PAW DFT code relaxed each charge at fixed volume and spin, first in r²SCAN (500 eV) from distorted starts and from the neighbouring charges' structures, and then in HSE06 (450 eV) from the best of those, at Γ. Spin–orbit coupling and zero-point motion are left out. Charged cells have Kumagai and Oba's correction, and vertical levels that of Gake et al., both in our own code, with the film's dielectric constants from perturbation theory in r²SCAN, at Γ in one to three of its cells.", "known_error": "In our tests, mostly on vacancies, H and main-group guests in oxides and nitrides, a site's thermodynamic level in HSE06 moved by 0.05 eV in VASP at the same structures (root mean square), by 0.2 in a cell four times as large, and by 0.2 with 60% more starts, which moved a mean of six sites by 0.1. Most hardly moved, and a few by 1 eV or more. Those starts moved HSE06's vertical levels by 0.4 eV, and formation energies in both HSE06 and r²SCAN by 0.2, apart from two sites in Si₃N₄. Where we compared them, HSE06's gaps of such cells lay from about 1.5 eV under measured ones (SiO₂ and AlN) to about 1 over (Nb₂O₅), so whether a level near an edge is in a real film's gap isn't settled.", "check_against_measurements": "In HSE06, eleven vertical levels in amorphous oxides were 0.9 eV from measured absorption, photoemission and detrapping energies (root mean square), which misses our bar of 0.6, though an absorption also has the attraction that these leave out. The error in a change was 1.2 eV, against 2.1 for predicting none. HSE06's thermodynamic levels in two silicate glasses failed against redox potentials in melts: under 80% of pairs were in order, and changes were worse than predicting none. A melt compensates each charge and these cells don't, and the errors follow the defect's charge, by about 1 eV for each unit.", "definitions": "A level is the Fermi level at which two relaxed charges are equal in energy, whatever barrier lies between them. A vertical level keeps the atoms of its first charge, and has no attraction between electron and hole. Each method's edges are its own highest filled and lowest empty levels of the same cell with nothing added. They can be tail states, and they and the film's own traps can lie on the miscoordinated atoms that a fast quench leaves. U is the level at which a charge gains an electron less that at which it loses one. It is given only at sites where every carrier is on or beside the defect, and the spin on the Ti changes in both steps with no bond between anions made or broken, so its mean needn't be the difference of the mean levels. A carrier counts as spread if under about half of it lies in a sphere of 15 atoms' volume. So small a cell can't hold a shallow, hydrogen-like state. A state with no unpaired electron is spin-restricted. Each method has its own state of each charge, which is the lowest that it found, except that one with a spread carrier has to be 0.7 eV lower to count, and one with a carrier trapped elsewhere 0.5 eV. Charges that weren't tried can be lower, as the film itself can trap further carriers. A bond is any contact within 0.45 Å of the covalent radii's sum that no third atom bridges at over 80°. Formation energies have the Fermi level at the method's own valence edge, and exchange atoms with ω-Ti and hcp Hf. They leave out what the glass itself gained, where undoing the defect shows a gain. If the Ti held all the change, its formal valence would be the charge plus 4. An atom's spin or share is that in its Voronoi cell.", "charges_tried": ["+1", "0", "−1", "−2"], "site": "2 of 6", "place_angstrom": [1.47, 8.93, 4.31], "bonds_of_the_Hf_that_was_there_in_r2scan": "O at 2.06, O at 2.07, O at 2.09, O at 2.10, O at 2.11, O at 2.13 Å", "the_host_cells_atoms_by_number_of_bonds_in_r2scan": {"Hf": {"5": 1, "6": 17, "7": 2}, "La": {"6": 1, "7": 10, "8": 9}, "O": {"3": 13, "4": 55, "5": 2}}, "structure_before_relaxing_made_from_the_r2scan_host": {"lattice_angstrom": [[11.857, -0.414, -0.099], [-0.416, 11.596, -0.217], [-0.102, -0.222, 11.508]], "positions_angstrom": {"Hf1": [7.55, 11.41, 9.26], "Hf2": [2.29, 0.39, 5.08], "Hf3": [8.25, 9.56, 6.83], "Hf4": [4.91, 8.23, 5.99], "Hf5": [11.11, 3.63, 7.07], "Hf6": [2.68, 2.45, 7.59], "Hf7": [8.72, 3.78, 10.34], "Hf8": [5.84, 8.78, 2.05], "Hf9": [3.91, 6.33, 3.32], "Hf10": [2.47, 0.66, 10.66], "Hf11": [2.04, 5.89, 6.21], "Hf12": [1.35, 3.38, 4.1], "Hf13": [3.97, 5.89, 11.33], "Hf14": [1.48, 6.65, 9.42], "Hf15": [10.89, 9.5, 9.53], "Hf16": [10.26, 7.0, 11.41], "Hf17": [7.69, -0.51, 4.3], "Hf18": [4.22, 3.43, 1.7], "Hf19": [9.77, 8.72, 3.21], "La20": [5.21, -0.06, 6.84], "La21": [10.74, 7.18, 7.08], "La22": [10.96, 1.38, 10.07], "La23": [7.7, 6.03, 5.31], "La24": [7.95, 2.4, 7.23], "La25": [4.32, 0.1, 2.28], "La26": [1.73, 8.95, 0.97], "La27": [7.31, 5.66, 1.47], "La28": [10.96, 5.64, 3.89], "La29": [11.07, 0.12, 6.3], "La30": [4.85, 9.31, 10.22], "La31": [5.19, 2.8, 4.82], "La32": [0.51, 0.69, 2.02], "La33": [8.5, 10.74, 0.86], "La34": [9.25, 2.46, 13.62], "La35": [2.11, 9.68, 7.72], "La36": [7.42, 7.18, 9.24], "La37": [0.96, 4.46, 0.63], "La38": [5.74, 2.06, 10.44], "La39": [5.1, 4.9, 7.87], "O40": [9.47, 7.31, 1.72], "O41": [0.18, 6.56, 11.34], "O42": [2.83, 4.45, 7.37], "O43": [2.36, 5.15, 4.14], "O44": [7.68, 3.36, 12.08], "O45": [3.18, 9.29, 5.47], "O46": [6.01, 6.85, 7.01], "O47": [8.44, 7.58, 7.09], "O48": [0.46, 4.56, 5.57], "O49": [6.06, 12.42, 8.31], "O50": [9.37, 10.76, 10.06], "O51": [0.77, 7.41, 5.57], "O52": [10.29, 9.56, 7.52], "O53": [0.75, -0.14, 9.64], "O54": [4.74, 2.51, 7.17], "O55": [2.75, 0.4, 7.08], "O56": [2.85, 7.63, 10.77], "O57": [10.05, 2.2, 6.11], "O58": [8.96, -0.02, 7.62], "O59": [8.43, 0.64, 2.88], "O60": [0.64, 10.4, 5.58], "O61": [9.88, 5.11, 6.14], "O62": [6.47, 9.71, 5.75], "O63": [8.68, 4.9, 3.2], "O64": [0.57, 1.38, 4.38], "O65": [9.73, 7.69, 9.58], "O66": [5.12, 4.34, 0.11], "O67": [0.5, 8.48, 9.04], "O68": [8.51, 1.71, 10.03], "O69": [-0.65, 9.48, 0.07], "O70": [7.18, 9.48, 8.64], "O71": [-0.2, 3.97, 2.82], "O72": [-0.09, 8.36, 3.09], "O73": [9.03, 10.28, 4.98], "O74": [2.38, 5.06, 10.33], "O75": [3.85, 6.52, 5.47], "O76": [6.32, 11.29, 10.86], "O77": [8.59, 5.75, 10.93], "O78": [9.68, 7.43, 4.75], "O79": [12.14, 5.31, 7.94], "O80": [10.36, 10.38, 2.35], "O81": [3.57, -0.82, 9.81], "O82": [5.65, 10.54, 3.06], "O83": [0.52, 2.46, 7.78], "O84": [4.5, 9.31, 7.7], "O85": [6.87, 8.73, 0.28], "O86": [2.62, 2.49, 5.44], "O87": [9.87, 3.48, 8.65], "O88": [2.58, 7.15, 7.83], "O89": [4.27, 9.59, 1.01], "O90": [10.33, 0.79, 12.39], "O91": [1.82, 11.26, 0.56], "O92": [6.94, 0.99, 5.46], "O93": [1.8, 10.71, 3.19], "O94": [10.45, 3.43, 11.41], "O95": [7.0, 3.92, 9.13], "O96": [7.82, 9.27, 2.79], "O97": [5.08, 6.91, 1.48], "O98": [4.06, 1.74, 0.41], "O99": [5.15, 4.68, 3.15], "O100": [6.73, 4.14, 6.11], "O101": [5.57, 7.63, 3.92], "O102": [2.45, 2.71, 2.51], "O103": [5.44, 2.16, 2.59], "O104": [2.64, 7.91, 2.95], "O105": [3.31, 2.07, 9.43], "O106": [3.05, 5.3, 1.53], "O107": [5.27, 6.45, 9.89], "O108": [12.99, 1.82, -0.18], "O109": [3.8, 12.15, 4.46], "Ti110": [1.47, 8.93, 4.31]}}, "gap_in_hse06_ev": 5.18, "gap_in_r2scan_ev": 4.05, "levels": [{"charges": "+1/0", "above_valence_edge_in_hse06_ev": 0.74, "below_conduction_edge_in_hse06_ev": 4.44, "above_valence_edge_in_r2scan_ev": 0.03, "notes_on_hse06": ["Here the spin changes on the atoms beside the Ti, and hardly on the Ti itself."]}, {"charges": "0/−1", "above_valence_edge_in_hse06_ev": 3.82, "below_conduction_edge_in_hse06_ev": 1.36, "above_valence_edge_in_r2scan_ev": 3.32}, {"charges": "−1/−2", "above_valence_edge_in_hse06_ev": 4.43, "below_conduction_edge_in_hse06_ev": 0.76, "above_valence_edge_in_r2scan_ev": 3.61, "notes_on_hse06": ["Here a carrier lies mainly on the film's atoms beyond the defect's first neighbours at charge −2, in a trap that the film has anyway or that the defect made."]}], "vertical_levels": [{"from_charge": "+1", "to_charge": "0", "above_valence_edge_in_hse06_ev": 2.71, "below_conduction_edge_in_hse06_ev": 2.47}, {"from_charge": "0", "to_charge": "−1", "above_valence_edge_in_hse06_ev": 4.98, "below_conduction_edge_in_hse06_ev": 0.21}, {"from_charge": "−1", "to_charge": "0", "above_valence_edge_in_hse06_ev": 2.63, "below_conduction_edge_in_hse06_ev": 2.55}], "states_in_hse06": [{"charge": "+1", "unpaired_electrons": 1, "carriers": "on or beside the defect", "lowest_of_the_charges_tried_at_fermi_levels": "below 0.74 eV", "formation_energy_in_r2scan_ev": 1.22, "correction_included_in_hse06_ev": -0.07, "bonds_of_the_added_Ti": "O at 1.78, O at 1.91, O at 1.96, O at 1.97, O at 2.05, O at 2.60 Å", "atoms_with_most_spin": [{"atom": "O45", "spin": 0.52, "from_the_added_atom_angstrom": 2.6, "bonds": "Hf at 2.10, La at 2.51, Ti at 2.60, La at 2.64 Å"}, {"atom": "O84", "spin": 0.48, "from_the_added_atom_angstrom": 4.6, "bonds": "Hf at 2.11, La at 2.45, La at 2.47, La at 2.75 Å"}], "other_minima": [{"uncorrected_energy_over_this_in_hse06_ev": 0.33, "unpaired_electrons": 1}, {"uncorrected_energy_over_this_in_hse06_ev": 0.38, "unpaired_electrons": 1}], "unpaired_electrons_tried_in_either_method": [1], "starts": {"HSE06": 3, "r²SCAN": 9}, "largest_force_ev_per_angstrom": 0.017, "relaxed_positions_of_atoms_that_moved_over_0.15_angstrom": {"Hf4": [5.05, 8.17, 5.88], "O45": [3.44, 9.48, 5.65], "O60": [0.75, 10.25, 5.54], "O72": [-0.02, 8.48, 3.16], "O84": [4.45, 9.3, 7.56], "O104": [2.6, 7.98, 3.16], "Ti110": [1.32, 8.9, 4.25]}}, {"charge": "0", "unpaired_electrons": 0, "lowest_of_the_charges_tried_at_fermi_levels": "above 0.74 eV and below 3.82 eV", "formation_energy_in_r2scan_ev": 1.25, "bonds_of_the_added_Ti": "O at 1.91, O at 1.95, O at 1.99, O at 2.00, O at 2.02, O at 2.05 Å", "unpaired_electrons_tried_in_either_method": [0], "starts": {"HSE06": 1, "r²SCAN": 7}, "largest_force_ev_per_angstrom": 0.034, "relaxed_positions_of_atoms_that_moved_over_0.15_angstrom": {"O72": [-0.01, 8.46, 3.2], "O82": [5.74, 10.62, 2.94]}}, {"charge": "−1", "unpaired_electrons": 1, "carriers": "on or beside the defect", "lowest_of_the_charges_tried_at_fermi_levels": "above 3.82 eV and below 4.43 eV", "formation_energy_in_r2scan_ev": 4.57, "correction_included_in_hse06_ev": 0.22, "bonds_of_the_added_Ti": "O at 2.00, O at 2.02, O at 2.09, O at 2.13, O at 2.13, O at 2.14 Å", "atoms_with_most_spin": [{"atom": "Ti110", "spin": 0.86}], "unpaired_electrons_tried_in_either_method": [1], "starts": {"HSE06": 1, "r²SCAN": 7}, "largest_force_ev_per_angstrom": 0.025, "relaxed_positions_of_atoms_that_moved_over_0.15_angstrom": {"La26": [1.72, 8.94, 1.13]}}, {"charge": "−2", "unpaired_electrons": 2, "carriers": "some trapped elsewhere in the film", "lowest_of_the_charges_tried_at_fermi_levels": "above 4.43 eV", "formation_energy_in_r2scan_ev": 8.18, "correction_included_in_hse06_ev": 0.56, "bonds_of_the_added_Ti": "O at 1.99, O at 2.02, O at 2.07, O at 2.11, O at 2.12, O at 2.12 Å", "atoms_with_most_spin": [{"atom": "Ti110", "spin": 0.85}, {"atom": "La28", "spin": 0.27, "from_the_added_atom_angstrom": 3.6, "bonds": "O at 2.36, O at 2.47, O at 2.56, O at 2.61, O at 2.69, O at 2.70, O at 2.92 Å"}, {"atom": "La37", "spin": 0.17, "from_the_added_atom_angstrom": 5.8, "bonds": "O at 2.38, O at 2.41, O at 2.44, O at 2.45, O at 2.55, O at 2.56 Å"}, {"atom": "Hf16", "spin": 0.13, "from_the_added_atom_angstrom": 5.4, "bonds": "O at 1.99, O at 2.03, O at 2.05, O at 2.05, O at 2.13 Å"}], "other_minima": [{"uncorrected_energy_over_this_in_hse06_ev": 0.54, "unpaired_electrons": 2, "carriers": "on or beside the defect"}, {"uncorrected_energy_over_this_in_hse06_ev": 0.55, "unpaired_electrons": 0}, {"uncorrected_energy_over_this_in_hse06_ev": 1.22, "unpaired_electrons": 0, "carriers": "on or beside the defect"}], "unpaired_electrons_tried_in_either_method": [0, 2], "starts": {"HSE06": 4, "r²SCAN": 13}, "largest_force_ev_per_angstrom": 0.035, "relaxed_positions_of_atoms_that_moved_over_0.15_angstrom": {"La23": [7.84, 5.94, 5.34], "La26": [1.73, 9.0, 1.17], "La28": [11.19, 5.83, 3.61], "O41": [0.03, 6.33, 10.87], "O61": [9.71, 5.06, 6.46], "O69": [-0.49, 9.32, 0.02], "O72": [-0.05, 8.57, 3.18], "O79": [12.23, 5.31, 7.8], "O87": [9.94, 3.35, 8.74]}}]}